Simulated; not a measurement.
{"formula": "Au3SbS3", "space_group": "R3c", "property": "point defect", "of": {"defect": "S vacancy"}, "method": {"name": "HSE06 supercell at one k-point, with the atoms held where r²SCAN left them after a search in PBEsol, and corrected for its size", "program": "VASP 6.6.1, with our DFT code for the band gap and the permittivities, and pydefect 0.10.1 for the correction", "known_error": "Seven anion vacancies' levels were 0.5 eV from measured ones on average."}, "notes": ["Charges from +4 to −2 were calculated, in a supercell of 56 atoms whose images lie 11.0 Å apart. There, at one mean-value k-point, away from Γ, VASP relaxed 23 defect structures with PBEsol, and then, with r²SCAN, the best at each charge that the defect held. A relaxation stops, often at its first step in the second functional, once it is predicted to gain under 4 meV more in the first or 8 meV in the second, and that gain is counted. One that runs out of steps may have up to 50 meV left. The size correction (after Kumagai and Oba) uses a static permittivity of 11.7 to 12.6 by axis.", "Only the nearest neighbours are listed, so longer bonds may be left out.", "The remaining notes are on the crystal's structure and ground state.", "The gap in r²SCAN is typically 20 to 30% too narrow, by our tests."], "caution": "Some of these results are doubtful; see the notes after them.", "structure": {"cell": {"a": 10.952, "c": 9.267}, "sites": [["Au", "18b", 0.0628, 0.281, 0], ["Sb", "6a", 0, 0, 0.3147], ["S", "18b", 0.2102, 0.4445, 0.831]], "relaxed_in": "r²SCAN", "starting_structure": "a guess, made by putting other elements into another crystal's structure, and relaxing or resizing it with learned potentials"}, "values": {"host_band_gap_eV": 2.01, "stable_charges": [2, 0, -2], "further_charges_may_be_stable": true, "transition_levels": [{"charges": "+2/0", "above_valence_band_eV": 0.39, "below_conduction_band_eV": 1.62}, {"charges": "0/-2", "above_valence_band_eV": 1.61, "below_conduction_band_eV": 0.4}]}, "ground_state": {"method": "r²SCAN", "program": "our DFT code", "energy_above_hull_meV_per_atom": 3, "magnetic_order": "none"}, "notes_on_the_results": {"notes": ["VASP then ran HSE06 on five of the defect's structures and on the perfect cell, with the atoms held. Those are the states that were stable in r²SCAN or might become so, and the hybrid hasn't tested any other charge. The valence-band top is the perfect cell's highest level, moved by r²SCAN's step from its k-point to the true top, and the gap of 2.0 eV is HSE06's by our DFT code. These values leave out spin–orbit coupling, which narrows the ground state's gap by 0.09 eV.", "As the Fermi level rises through the gap, the defect's charge goes from +2 to 0, then −2. (+2/0) lies 0.39 eV above the valence-band top and 1.62 eV below the conduction-band bottom. It takes more than one electron at once (negative U), and there the charge +1 lies 0.37 eV higher. (0/−2) lies 1.61 eV above the valence-band top and 0.40 eV below the conduction-band bottom. It takes more than one electron at once, but there the charge −1 lies 0.10 eV higher, so near that a negative U isn't shown.", "Counting from the valence-band top, the study from r²SCAN's energies, in the same gap, has (+2/0) at 0.37 eV; (0/−2) at 1.51 eV.", "At a charge of +2, one Au atom nearby moves 1.6 Å, and then has 2 S at 2.29 to 2.32 Å, while one other Au atom moves 1.5 Å away from the site. At a charge of 0, its 2 nearest Au (at first 2.32 Å away) move by 0.5 to 0.8 Å inwards, and its nearest Sb (at first 2.53 Å away) moves about 0.65 Å inwards. At a charge of −2, one Au atom nearby moves 1.2 Å, and then has 2 S at 2.53 to 2.94 Å, 1 Sb at 2.65 Å and 2 Au at 2.82 to 3.00 Å.", "At a charge of +4 at least one starting structure didn't settle, or rearranged the whole cell, and is left out.", "The remaining notes are on the crystal's structure and ground state.", "Learned potentials relaxed some other structures of this formula and put them higher, and DFT didn't calculate them, so one may still be lower."]}, "run_times": {"this_property": ["Our DFT code, r²SCAN single point (14 atoms, 54 k-points): 14 s on 4 vCPUs (Intel Xeon).", "Our DFT code, HSE06 single point with band energies (14 atoms, 54 k-points, bands at 4 k-points): 2.9 min on 16 vCPUs (Intel Xeon).", "Our DFT code, r²SCAN single point with band energies (14 atoms, 4×4×4 k-mesh, bands at 4 k-points): 12 s on 4 vCPUs (Intel Xeon).", "Our DFT code, r²SCAN DFPT Γ-point phonons, permittivity and Born charges with their ground state (14 atoms, 54 k-points, further k-points of its own for the field's response): 61 s on 16 vCPUs (AMD EPYC).", "pydefect, finite-size charge corrections, 28 runs: 1 to 3 s each on 4 vCPUs (AMD EPYC), summing to 59 s.", "Its runs, timed or not, include those on the perfect crystal, and the semilocal search for the defect's structures."]}}